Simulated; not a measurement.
{"formula": "CaMg11Zn", "space_group": "C2/m", "property": "plasma frequency and Fermi velocity", "method": {"name": "r²SCAN", "program": "The DFT code and BoltzTraP2 26.3.1", "known_error": "In our tests on 28 metals, its plasma frequencies missed the measured ones by 13% in the median and were mostly too high, most of all in the magnets Fe and FeSn, at 1.7 and 2.6 times the measured."}, "notes": ["BoltzTraP2 interpolated the bands from 12157 irreducible k-points. The sums over the Fermi surface are at 300 K, without spin–orbit coupling. The plasma frequency is Drude's, unscreened. All electrons are taken to have one mean free path λ, which isn't calculated. Correlations that make electrons heavier are left out."], "values": {"plasma_frequency_eV": 4.81, "rms_fermi_velocity_1e5_m_per_s": 7.32, "resistivity_times_mean_free_path_1e-16_ohm_m2": 16.6, "lowest_plasma_frequency_eV": 4.53, "highest_plasma_frequency_eV": 5.31, "resistivity_times_mean_free_path_along_best_axis_1e-16_ohm_m2": 14.5, "resistivity_times_mean_free_path_along_worst_axis_1e-16_ohm_m2": 18.0}, "structure": {"cell": {"a": 5.775, "b": 14.512, "c": 7.695, "beta": 110.42}, "sites": [["Ca", "2a", 0, 0, 0], ["Mg", "2c", 0, 0, 0.5], ["Mg", "4e", 0.25, 0.25, 0], ["Mg", "8j", 0.0999, 0.3949, 0.2204], ["Mg", "8j", 0.1762, 0.1736, 0.3568], ["Zn", "2d", 0, 0.5, 0.5]], "relaxed_in": "r²SCAN", "starting_structure": "a calculated one from the Alexandria database"}, "ground_state": {"method": "r²SCAN", "program": "dft", "energy_above_hull_meV_per_atom": 16, "magnetic_order": "none"}, "notes_on_the_results": {"notes": ["The plasma frequency is 5.31 eV at 7° from a, 4.54 at 7° from the normal to the ab plane and 4.53 along b, with a root mean square of 4.81. On their own k-mesh, these sums have 0.38 states per eV and atom at the Fermi level.", "The resistivity times λ is 14.5 × 10⁻¹⁶ Ω m² at 8° from a, 17.9 along b and 18.0 at 8° from the normal to the ab plane, with a harmonic mean of 16.6."]}, "run_times": {"this_property": ["r²SCAN single point with band energies, 17 runs (13 atoms, 192 k-points): from 12 s (bands at 77 k-points) to 64 s (bands at 2,026 k-points) on 16 vCPUs (AMD EPYC), summing to 9.9 min.", "BoltzTraP2, band interpolation and Boltzmann transport, 4 runs (13 atoms): from 6 s (7 bands, 77 irreducible k-points) to 19 s (8 bands, 1,525 irreducible k-points) on 4 vCPUs (AMD EPYC), summing to 41 s.", "BoltzTraP2, band interpolation and Boltzmann transport, 2 runs (13 atoms, 8 bands): 69 s (4,365 irreducible k-points) and 7.7 min (12,157 irreducible k-points) on 32 vCPUs.", "Together these used 7.4 vCPU-hours."]}}